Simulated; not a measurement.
{"formula": "WCoNiRu", "space_group": "Pmmm", "property": "Bader charges", "method": {"name": "r²SCAN, with Bader's analysis of the density", "program": "our DFT code", "known_error": "In our tests on over 100 crystals, our DFT code's and VASP's mean charges of an element differed by 0.01 e in the median, and by about 0.3 e at most, in perchlorates, where our DFT code's match a calculation with all the electrons."}, "notes": ["A Bader charge is not an oxidation state: in a salt it's usually smaller, and in an alloy it also counts how the atoms share the space.", "Our own script averages the atoms' charges, and gives any maximum of the density on a bond between two like atoms of a non-metal or metalloid to those atoms.", "Electrons between the atoms, as in an electride, count as an atom's unless the density has a maximum there.", "The values leave out spin–orbit coupling.", "The remaining notes are on the crystal's structure and ground state.", "r²SCAN puts the magnetic metals Cr, Fe and Co too low in energy beside many of their compounds, so one that has been made can seem unstable, most of all where that element is among its competing phases.", "r²SCAN can give a metal moments that are too large, or that the real one lacks, and can choose the wrong order."], "values": {"mean_charges_e": {"W": 0.79, "Co": -0.03, "Ni": -0.28, "Ru": -0.49}, "mean_basin_volumes_Å3": {"W": 13.6, "Co": 10.8, "Ni": 11.1, "Ru": 14.7}}, "structure": {"cell": {"a": 3.649, "b": 3.682, "c": 3.733}, "sites": [["W", "1a", 0, 0, 0], ["Co", "1d", 0.5, 0, 0.5], ["Ni", "1g", 0, 0.5, 0.5], ["Ru", "1f", 0.5, 0.5, 0]], "relaxed_in": "r²SCAN", "starting_structure": "a calculated one from the Alexandria database"}, "ground_state": {"method": "r²SCAN", "program": "our DFT code", "energy_above_hull_meV_per_atom": 61, "magnetic_order": "antiferromagnetic"}, "run_times": {"this_property": ["Our DFT code, r²SCAN single point with Bader charges (8 atoms, 2,352 k-points, spin-polarised): 81 s on 16 vCPUs (Intel Xeon)."]}}